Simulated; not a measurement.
{"formula": "Rb2BaMgBi2", "space_group": "Pmc2_1", "property": "relaxed structure and formation energy", "method": {"name": "r²SCAN+rVV10", "program": "our DFT code"}, "notes": ["A learned potential took the relaxation's first steps, and DFT finished it. No distortion of lower symmetry was looked for, except any that an order of spins or orbitals brings, so the crystal may be unstable against one.", "The hull is built from a list of measured and predicted phases of these elements, in the same method. Most of those were relaxed by a learned potential and then loosely by DFT, which in a few left the potential's cell as it was.", "Without spin–orbit coupling, which lowers free atoms of Tl, Pb, Bi and Po, the cohesive energy is too high.", "A label such as Rb1 counts that element's sites, in the structure's order.", "The formation energy is relative to bcc Rb, bcc Ba, hcp Mg and rhombohedral Bi.", "Our list of phases has no other structure of this formula, so none was compared.", "Without spin–orbit coupling, the gap in r²SCAN+rVV10 of a compound of Pb, Bi or Po can be far wider than the real one, as it is in PbTe and Bi₂Te₃.", "With spin–orbit coupling a gap in r²SCAN+rVV10 is usually too narrow, so it needn't be nearer the real one than the gap without."], "caution": "Some of these results are doubtful; see the notes after them.", "values": {"formation_energy_eV_per_atom": -0.752, "energy_above_hull_meV_per_atom": 22, "cohesive_energy_eV_per_atom": 2.55, "band_gap_eV": 0.45, "gap_is_direct": true, "least_direct_gap_eV": 0.45, "density_g_per_cm3": 5.32, "volume_Å3_per_atom": 39.03, "magnetic_order": "none", "formation_energy_with_spin_orbit_eV_per_atom": -0.738, "band_gap_with_spin_orbit_eV": 0.0, "states_at_fermi_level_with_spin_orbit_per_eV_per_atom": null, "dimensions_of_bonding": 3, "is_polar": true, "nearest_neighbours_Å": {"Mg–Bi": 3.06, "Ba–Bi": 3.53, "Rb–Bi": 3.55}, "neighbours": {"Rb1": "4 Bi (1 at 3.55, 2 at 3.59 and 1 at 3.71 Å), 4 Rb (2 at 3.86 and 2 at 3.91 Å), 2 Ba at 4.16 and 4.28 Å and 2 Mg at 4.22 Å", "Rb2": "5 Bi (2 at 3.77, 1 at 4.05 and 2 at 4.26 Å), 6 Rb (2 at 3.86, 2 at 3.91 and 2 at 4.61 Å) and 2 Mg at 4.09 and 4.32 Å", "Ba": "5 Bi (1 at 3.53, 2 at 3.56 and 2 at 3.68 Å), 4 Mg (2 at 3.70 and 2 at 4.20 Å) and 2 Rb at 4.16 and 4.28 Å [1 more Bi at 4.18 Å]", "Mg": "4 Bi (2 at 3.06, 1 at 3.11 and 1 at 3.21 Å), 4 Ba (2 at 3.70 and 2 at 4.20 Å) and 4 Rb (1 at 4.09, 2 at 4.22 and 1 at 4.32 Å)", "Bi1": "2 Mg at 3.06 Å (118° apart), 1 Ba at 3.53 Å and 6 Rb (4 at 3.55 to 3.77 and 2 at 4.26 Å) [1 more Ba at 4.18 Å]", "Bi2": "2 Mg at 3.11 and 3.21 Å (125° apart), 4 Ba (2 at 3.56 and 2 at 3.68 Å) and 3 Rb (2 at 3.59 and 1 at 4.05 Å)"}, "lowest_mixture_of_other_formulas": [{"formula": "RbBaBi", "space_group": "P6_3/mmc", "share_of_atoms": 0.5, "formation_energy_eV_per_atom": -0.93, "structure_is_from": "Alexandria"}, {"formula": "RbMgBi", "space_group": "P4/nmm", "share_of_atoms": 0.5, "formation_energy_eV_per_atom": -0.618, "structure_is_by_analogy": true}], "energy_above_that_mixture_meV_per_atom": 22}, "structure": {"cell": {"a": 5.244, "b": 10.307, "c": 8.667}, "sites": [["Rb", "2a", 0, 0.1582, 0], ["Rb", "2b", 0.5, 0.0756, 0.3126], ["Ba", "2a", 0, 0.4528, 0.3279], ["Mg", "2b", 0.5, 0.3277, 0.6764], ["Bi", "2a", 0, 0.1928, 0.5926], ["Bi", "2b", 0.5, 0.3938, 0.0384]], "relaxed_in": "r²SCAN+rVV10", "before_relaxation": {"source": "a calculated one from the Alexandria database", "space_group": "Pmc2_1", "cell": {"a": 5.309, "b": 10.537, "c": 8.869}, "sites": [["Rb", "2a", 0, 0.1596, 0], ["Rb", "2b", 0.5, 0.086, 0.3235], ["Ba", "2a", 0, 0.454, 0.3375], ["Mg", "2b", 0.5, 0.3304, 0.6825], ["Bi", "2a", 0, 0.195, 0.5996], ["Bi", "2b", 0.5, 0.3947, 0.0468]]}}, "notes_on_the_results": {"notes": ["The values with spin–orbit coupling rest on a further run, with no atom moved. All the others leave it out. In our tests on six compounds, our DFT code and VASP differed by 0.01 eV per atom on average in the coupling's effect on the formation energy. Its states at the Fermi level have no value with spin–orbit coupling, since the mesh of k-points doesn't resolve so few.", "With a gap as narrow as this crystal's, r²SCAN+rVV10 can put the wrong valley lowest, as it does in Ge.", "No moments survive from a start with parallel spins.", "The band gap is direct, at Γ.", "With spin–orbit coupling any gap is at most 0.05 eV."], "on_the_method": {"known_error": "On compounds with a large volume per atom in our tests, it missed measured formation enthalpies by 0.06 eV per atom and volumes by 1.7% on average. Its competing phases and elements may have used any of our builds. Put on one zero, their energies agreed within 0.13 meV per atom in nine of ten, but about one magnetic run in fifty ended in another state."}}, "run_times": {"relaxation_and_ground_state": ["The learned potential PET-MAD, first guess at the structure, which DFT may not use (12 atoms): 13 s on 4 vCPUs (AMD EPYC).", "Our DFT code, r²SCAN+rVV10 single point, 2 runs (12 atoms): 23 s (45 k-points) and 39 s (24 k-points, spin-polarised) on 4 vCPUs (Intel Xeon).", "Our DFT code, r²SCAN+rVV10 relaxation, 2 runs (12 atoms): 6 s (90 k-points, 2 steps) and 39 s (54 k-points, 7 steps) on 16 vCPUs.", "Our DFT code, r²SCAN+rVV10 single point with band energies (12 atoms, 54 k-points, bands at 84 k-points): 34 s on 16 vCPUs (Intel Xeon).", "Our DFT code, r²SCAN+rVV10 single point with band energies (12 atoms, 54 k-points, bands at 8 k-points): 30 s on 4 vCPUs (Intel Xeon).", "Our DFT code, r²SCAN+rVV10+SOC single point with band energies, 2 runs (12 atoms, 45 k-points): 14 s (bands at 14 k-points) and 38 s (with a search for the band edges over many further k-points) on 16 vCPUs.", "Our DFT code, r²SCAN+rVV10+SOC single point with density of states (12 atoms, 54 k-points, 432-point k-mesh for the density of states): 6.7 min on 16 vCPUs (Intel Xeon).", "Together these used 2.5 vCPU-hours."]}}